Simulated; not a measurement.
{"material": "amorphous SiO₂/largely crystalline HfO₂ with an oxide layer of 50% Be and 50% Ga", "family": "dipole layers between amorphous silica and largely crystalline hafnia", "design": {"dopant": "Be", "codopant": "Ga", "share": 50}, "added_cations_1e14_per_cm2": {"Be": 3.63, "Ga": 3.63}, "method": "Learned potentials made this structure. NEP89 quenched the two films, and PET-MAD relaxed them, and then, with every mass set to 25 u, melted the middle of the stack at 5000 K, held it at 3200 K for 4.5 ps, cooled it to 1400 K in 9 ps and then to 100 K, and relaxed it. r²SCAN at 500 eV (PAW, Γ point, dipole correction) then relaxed it for up to 12 steps, towards 0.12 eV/Å. Atoms tagged 0 stayed where the potentials put them, and those tagged 2 moved as one body. The undoped stacks' and crystalline oxides' values were calculated beforehand in the DFT code, with the same PAW files. A threshold shift is the vacuum step of a blank, which is the same stack with a layer of HfO₂, less this stack's.", "check_against_measurements": "This method missed its check: for six elements, differences between mean shifts were 0.32 V off, where 0.25 was allowed and predicting no change gives 0.44. That supports a large change's direction, and not its size. The other quantities are unchecked. No measured shift was compared for Be. No measured shift was compared for Ga.", "limits": "There is no silicon channel, gate metal or fixed charge, and the layer was put at the interface by hand. The potentials have no explicit long-range electrostatics. PET-MAD's energies favour large dipoles more than r²SCAN's do, so it probably exaggerates differences between layers. The slab's free faces can set its gap. The melt's height is fixed by an assumed volume for each oxide, which the added thickness mostly repeats.", "note": "This is one small glass. Its step scatters from glass to glass by 0.6 to 1.2 V, depending on the layer, so only the mean of many is a prediction. A state's shares are as the DFT code divides it among the atoms, and another division would give other shares.", "zero_of_the_shifts": "The blank only adds HfO₂ to HfO₂, which should shift nothing, yet its vacuum step lies 0.26 ± 0.05 V from that of the stack with no layer, for an unknown cause. So the zero of these shifts is unsure by about that much, and those from the blank were mostly more negative than the measured ones.", "threshold_shift_of_all_cells_V": {"mean": 0.03, "standard_error": 0.076, "cells": 126, "mean_from_the_stack_with_no_layer": 0.293}, "r2SCAN": {"vacuum_step_hafnia_less_silica_eV": -1.646, "slab_gap_eV": 3.989, "highest_filled_state_shares": {"O": 0.95, "Si": 0.0, "Hf": 0.04, "Ga": 0.0, "Be": 0.0}, "lowest_empty_state_shares": {"O": 0.48, "Si": 0.01, "Hf": 0.36, "Ga": 0.13, "Be": 0.02}, "threshold_shift_V": 0.223, "largest_force_left_eV_per_angstrom": 0.062, "dopants": {"Be": {"effective_coordination_number": 2.95, "oxygen_bond_angstrom": 1.562, "share_of_its_oxygens_on_Si": 0.67, "share_of_its_oxygens_on_Hf": 0.67}, "Ga": {"effective_coordination_number": 4.22, "oxygen_bond_angstrom": 1.878, "share_of_its_oxygens_on_Si": 0.29, "share_of_its_oxygens_on_Hf": 0.76}}, "Si_O_Si_bridges": 39, "oxygens_on_one_Si": 18, "O_O_bonds": 0}, "structure_from_the_learned_potentials": {"cell_angstrom": [10.5, 10.5, 28.0], "elements": "O O Si O O O O O O Si Si O Si Si Si O O O Si O O O Si O O O Si Si O O Si O O O Si O Si O O Si O O O O O Si O Si O Si Si O O Si Si Si O O O O O Si O O O O Si Si O O O O Hf Hf O Hf O O Hf O Hf O O Hf Hf O Hf O Hf O O O O O O Hf O O O O O Hf O Hf O O Hf Hf O O Hf O O O O O O O O O Hf O O O O Hf O O Hf Hf Hf O O Hf O Hf Hf O O O O O Hf O O Ga O Be Be O Be O O O O Be Ga O Ga O O Ga", "tags": "100001000111110101000100000111101001000111011101100111001001000100101010111212121111222121222211111122111121212122212122121122121111222222221122111111111111111111", "positions_angstrom": [[5.298, 4.229, 10.15], [2.27, 1.735, 8.345], [4.449, 5.534, 6.148], [8.019, 7.15, 5.155], [8.524, 3.012, 6.379], [9.983, 6.956, 10.053], [5.318, 6.712, 5.407], [0.569, 9.319, 8.595], [6.514, 10.289, 7.645], [2.751, 0.706, 9.555], [3.011, 7.099, 12.024], [5.739, 8.711, 9.598], [2.549, 2.771, 16.142], [2.036, 8.699, 14.342], [6.81, 8.898, 8.463], [10.112, 0.749, 13.073], [5.598, 1.404, 5.782], [8.353, 9.015, 9.155], [6.651, 0.181, 6.047], [6.735, 7.722, 7.353], [9.37, 0.597, 7.799], [4.223, 1.19, 13.277], [8.494, 4.187, 7.492], [1.124, 5.967, 8.27], [9.398, 8.479, 6.846], [2.342, 7.92, 7.124], [1.857, 1.486, 6.757], [9.887, 3.731, 10.124], [4.009, 1.198, 10.462], [2.204, 7.602, 15.57], [9.83, 9.6, 13.175], [7.057, 4.287, 8.192], [4.327, 3.696, 12.617], [2.818, 5.676, 6.053], [5.484, 4.293, 8.537], [8.724, 4.589, 10.911], [4.62, 2.615, 6.28], [8.17, 0.663, 5.61], [8.886, 5.684, 7.076], [5.695, 8.435, 11.181], [2.536, 8.427, 12.85], [7.09, 7.771, 11.614], [1.88, 10.378, 6.525], [4.484, 7.417, 11.449], [8.263, 6.095, 13.332], [0.842, 6.145, 9.876], [4.791, 5.529, 7.743], [8.366, 4.685, 12.488], [5.429, 9.873, 11.902], [1.972, 9.331, 7.759], [1.638, 6.504, 6.804], [9.996, 2.272, 10.727], [2.067, 6.774, 10.762], [5.614, 3.562, 11.601], [9.27, 1.555, 6.475], [6.573, 7.714, 5.733], [9.43, 3.794, 13.312], [0.367, 1.914, 6.198], [4.869, 4.063, 5.548], [6.07, 1.998, 11.572], [4.868, 2.918, 7.882], [9.285, 6.987, 6.193], [3.149, 9.836, 8.751], [6.764, 4.326, 12.423], [9.59, 3.572, 8.52], [6.321, 9.27, 5.26], [4.906, 0.883, 11.777], [9.541, 9.507, 8.102], [1.64, 0.365, 10.646], [3.066, 2.214, 5.96], [0.739, 4.593, 10.365], [0.346, 6.641, 5.802], [7.261, 3.04, 16.368], [8.821, 3.768, 18.98], [3.038, 5.629, 19.131], [3.075, 0.697, 21.308], [8.654, 10.082, 16.804], [8.325, 9.788, 20.829], [4.822, 5.543, 18.095], [6.574, 7.384, 22.842], [1.289, 1.305, 18.298], [1.026, 2.183, 15.98], [3.21, 3.428, 14.822], [4.775, 1.667, 18.139], [10.075, 5.944, 21.319], [3.071, 4.57, 22.793], [8.328, 3.28, 22.415], [8.223, 4.668, 17.326], [4.826, 8.531, 22.413], [6.08, 9.436, 15.149], [1.326, 7.06, 21.027], [4.824, 1.815, 21.022], [4.825, 7.063, 21.024], [3.073, 9.821, 22.776], [3.828, 5.632, 16.148], [8.245, 0.075, 18.569], [3.089, 1.116, 19.188], [1.554, 9.947, 17.64], [7.982, 2.15, 18.165], [7.184, 8.605, 18.623], [10.073, 7.383, 22.842], [3.075, 5.944, 21.319], [5.865, 6.672, 13.909], [1.287, 4.86, 18.54], [9.875, 5.719, 19.104], [0.144, 3.12, 18.69], [6.574, 5.947, 21.316], [4.814, 0.331, 15.136], [10.079, 2.13, 22.836], [10.092, 0.61, 19.179], [8.325, 8.534, 22.414], [6.394, 4.388, 15.136], [8.33, 4.539, 20.836], [1.329, 1.814, 21.017], [1.32, 9.786, 20.829], [8.332, 7.338, 16.033], [6.577, 9.826, 22.785], [5.387, 3.575, 17.918], [4.83, 9.787, 20.83], [10.08, 4.572, 22.793], [3.029, 8.875, 17.085], [3.075, 2.127, 22.842], [6.563, 5.853, 19.234], [8.685, 2.205, 15.377], [4.82, 4.536, 20.837], [4.824, 3.28, 22.417], [4.622, 10.084, 17.43], [6.575, 4.573, 22.787], [4.531, 5.112, 14.263], [7.875, 6.77, 17.997], [10.291, 2.347, 14.297], [6.221, 6.446, 16.889], [8.324, 7.063, 21.025], [10.077, 0.695, 21.309], [6.575, 2.133, 22.838], [1.325, 8.53, 22.414], [6.575, 0.698, 21.31], [3.077, 7.38, 22.845], [10.074, 9.824, 22.784], [8.326, 1.814, 21.022], [3.462, 1.464, 16.461], [6.264, 0.541, 19.158], [1.328, 3.279, 22.415], [1.325, 4.535, 20.834], [8.424, 9.338, 13.844], [7.15, 6.139, 15.183], [3.064, 9.744, 15.106], [3.2, 2.659, 13.311], [2.329, 6.112, 16.027], [3.11, 5.998, 13.207], [7.038, 6.958, 12.875], [1.181, 5.505, 16.745], [0.513, 9.166, 14.248], [4.188, 7.786, 18.359], [1.647, 2.394, 13.048], [9.285, 8.088, 10.718], [7.85, 9.117, 15.509], [2.498, 3.302, 17.691], [0.774, 1.492, 11.681], [5.942, 1.549, 16.295], [9.895, 9.001, 11.72], [5.396, 9.109, 18.952]]}, "structure_after_r2SCAN": {"cell_angstrom": [10.5, 10.5, 28.0], "elements": "O O Si O O O O O O Si Si O Si Si Si O O O Si O O O Si O O O Si Si O O Si O O O Si O Si O O Si O O O O O Si O Si O Si Si O O Si Si Si O O O O O Si O O O O Si Si O O O O Hf Hf O Hf O O Hf O Hf O O Hf Hf O Hf O Hf O O O O O O Hf O O O O O Hf O Hf O O Hf Hf O O Hf O O O O O O O O O Hf O O O O Hf O O Hf Hf Hf O O Hf O Hf Hf O O O O O Hf O O Ga O Be Be O Be O O O O Be Ga O Ga O O Ga", "tags": "100001000111110101000100000111101001000111011101100111001001000100101010111212121111222121222211111122111121212122212122121122121111222222221122111111111111111111", "positions_angstrom": [[5.252, 4.232, 10.14], [2.27, 1.735, 8.345], [4.449, 5.534, 6.148], [8.019, 7.15, 5.155], [8.524, 3.012, 6.379], [9.853, 6.944, 9.939], [5.318, 6.712, 5.407], [0.569, 9.319, 8.595], [6.514, 10.289, 7.645], [2.705, 0.698, 9.548], [2.855, 7.181, 11.938], [5.685, 8.753, 9.548], [2.277, 2.811, 16.029], [1.776, 8.718, 14.238], [6.81, 8.898, 8.463], [9.903, 0.733, 12.978], [5.598, 1.404, 5.782], [8.346, 9.013, 9.158], [6.651, 0.181, 6.047], [6.735, 7.722, 7.353], [9.37, 0.597, 7.799], [4.058, 1.197, 13.245], [8.494, 4.187, 7.492], [1.124, 5.967, 8.27], [9.398, 8.479, 6.846], [2.342, 7.92, 7.124], [1.857, 1.486, 6.757], [9.817, 3.76, 10.129], [3.924, 1.234, 10.464], [1.904, 7.605, 15.449], [9.587, 9.596, 13.046], [7.057, 4.287, 8.192], [4.193, 3.7, 12.568], [2.818, 5.676, 6.053], [5.484, 4.293, 8.537], [8.627, 4.623, 10.867], [4.62, 2.615, 6.28], [8.17, 0.663, 5.61], [8.886, 5.684, 7.076], [5.569, 8.46, 11.122], [2.358, 8.492, 12.772], [6.931, 7.741, 11.54], [1.88, 10.378, 6.525], [4.314, 7.494, 11.348], [8.098, 6.122, 13.297], [0.736, 6.166, 9.833], [4.791, 5.529, 7.743], [8.256, 4.729, 12.439], [5.321, 9.884, 11.874], [1.972, 9.331, 7.759], [1.638, 6.504, 6.804], [9.89, 2.302, 10.738], [1.912, 6.881, 10.687], [5.516, 3.555, 11.593], [9.27, 1.555, 6.475], [6.573, 7.714, 5.733], [9.348, 3.88, 13.265], [0.367, 1.914, 6.198], [4.869, 4.063, 5.548], [5.976, 1.993, 11.605], [4.868, 2.918, 7.882], [9.285, 6.987, 6.193], [3.149, 9.836, 8.751], [6.676, 4.312, 12.393], [9.59, 3.572, 8.52], [6.321, 9.27, 5.26], [4.798, 0.892, 11.78], [9.541, 9.507, 8.102], [1.564, 0.337, 10.603], [3.066, 2.214, 5.96], [0.656, 4.636, 10.392], [0.346, 6.641, 5.802], [7.0, 3.016, 16.201], [8.496, 3.789, 18.825], [2.701, 5.683, 18.981], [2.738, 0.719, 21.152], [8.406, 10.092, 16.67], [7.988, 9.811, 20.673], [4.513, 5.585, 17.953], [6.237, 7.406, 22.687], [0.955, 1.322, 18.145], [0.756, 2.199, 15.894], [2.938, 3.494, 14.725], [4.446, 1.727, 18.007], [9.738, 5.967, 21.163], [2.734, 4.593, 22.637], [7.991, 3.302, 22.26], [7.913, 4.667, 17.17], [4.489, 8.554, 22.258], [5.847, 9.405, 15.069], [0.989, 7.083, 20.871], [4.486, 1.837, 20.867], [4.488, 7.085, 20.869], [2.736, 9.843, 22.62], [3.534, 5.674, 16.035], [7.929, 0.102, 18.409], [2.749, 1.142, 19.038], [1.225, 9.967, 17.499], [7.686, 2.163, 18.016], [6.877, 8.64, 18.456], [9.736, 7.405, 22.686], [2.738, 5.966, 21.164], [5.668, 6.67, 13.795], [0.973, 4.878, 18.384], [9.541, 5.746, 18.951], [-0.183, 3.144, 18.533], [6.237, 5.969, 21.16], [4.567, 0.28, 15.095], [9.742, 2.152, 22.68], [9.766, 0.626, 19.034], [7.988, 8.557, 22.258], [6.126, 4.388, 15.022], [7.993, 4.561, 20.68], [0.992, 1.837, 20.861], [0.983, 9.808, 20.673], [8.091, 7.341, 15.939], [6.24, 9.849, 22.63], [5.068, 3.612, 17.782], [4.493, 9.81, 20.674], [9.743, 4.595, 22.638], [2.685, 8.867, 16.979], [2.738, 2.149, 22.687], [6.253, 5.88, 19.088], [8.419, 2.195, 15.188], [4.484, 4.559, 20.681], [4.487, 3.302, 22.262], [4.279, 10.101, 17.269], [6.238, 4.596, 22.632], [4.298, 5.146, 14.173], [7.588, 6.795, 17.878], [10.075, 2.342, 14.185], [5.946, 6.462, 16.752], [7.986, 7.086, 20.869], [9.74, 0.718, 21.154], [6.238, 2.155, 22.683], [0.988, 8.552, 22.258], [6.238, 0.72, 21.155], [2.74, 7.403, 22.689], [9.737, 9.847, 22.628], [7.989, 1.836, 20.867], [3.198, 1.52, 16.324], [5.931, 0.562, 19.0], [0.991, 3.301, 22.259], [0.988, 4.557, 20.678], [8.171, 9.327, 13.696], [6.92, 6.126, 15.094], [2.768, 9.765, 15.036], [3.02, 2.659, 13.255], [2.033, 6.114, 15.877], [2.928, 6.045, 13.085], [6.868, 6.952, 12.801], [0.879, 5.501, 16.583], [0.245, 9.132, 14.127], [3.904, 7.81, 18.229], [1.492, 2.338, 12.996], [9.175, 8.122, 10.541], [7.624, 9.104, 15.374], [2.22, 3.339, 17.579], [0.649, 1.429, 11.628], [5.679, 1.542, 16.206], [9.714, 9.029, 11.588], [5.093, 9.158, 18.771]]}, "run_times": ["melt and quench of 2 cells with the learned potential PET-MAD, 64 runs (162 atoms): 2,162 to 5,181 s each on 4 vCPUs (AMD EPYC, Intel Xeon).", "r²SCAN relaxation, 127 runs (162 atoms): 99 to 544 s each on 16 vCPUs (AMD EPYC, Intel Xeon).", "HSE06 single point, 4 runs (162 atoms): 390 to 727 s each on 16 vCPUs (AMD EPYC, Intel Xeon)."]}